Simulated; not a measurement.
{"formula": "C3H7N9O", "space_group": "P2_1/c", "property": "band gap", "method": {"name": "HSE06, without phonons or spin–orbit coupling, but for the values that name the coupling", "program": "dft", "known_error": "In our tests on crystals of molecules or rare-gas atoms, HSE06's gap was 2 to 4.6 eV narrower than our G₀W₀'s and 3.8 narrower than one measured band gap, though 0.3 above one edge of absorption."}, "notes": ["HSE06's band edges were sought on its k-mesh, at points where the ground state's bands lie at or near their edges, and where its own levels pointed to a narrower gap. So a place that symmetry doesn't fix is usually taken from those bands, and is only rough.", "Coordinates of k are in the reciprocal axes of the conventional cell."], "structure": {"cell": {"a": 3.522, "b": 13.552, "c": 15.13, "beta": 89.61}, "sites": [["C", "4e", 0.0601, 0.1282, 0.2471], ["C", "4e", 0.213, 0.1673, 0.3273], ["C", "4e", 0.3829, 0.2217, 0.919], ["H", "4e", 0.171, 0.5177, 0.9159], ["H", "4e", 0.1859, 0.6308, 0.958], ["H", "4e", 0.3114, 0.6918, 0.819], ["H", "4e", 0.3197, 0.5724, 0.7818], ["H", "4e", 0.3074, 0.0738, 0.9191], ["H", "4e", 0.3417, 0.1108, 0.6424], ["H", "4e", 0.4474, 0.6263, 0.4882], ["O", "4e", 0.2139, 0.2325, 0.8386], ["N", "4e", 0.0665, 0.0327, 0.2245], ["N", "4e", 0.1086, 0.5903, 0.9034], ["N", "4e", 0.096, 0.5304, 0.3548], ["N", "4e", 0.1018, 0.6836, 0.3154], ["N", "4e", 0.1966, 0.6195, 0.3783], ["N", "4e", 0.3659, 0.1216, 0.3929], ["N", "4e", 0.3755, 0.6188, 0.8349], ["N", "4e", 0.4354, 0.1322, 0.9502], ["N", "4e", 0.4797, 0.1925, 0.4533]], "relaxed_in": "r²SCAN+rVV10", "starting_structure": "a measured one from the Crystallography Open Database"}, "values": {"band_gap_eV": 4.16, "gap_type": "indirect, but nearly direct", "valence_top_at": "near k = (0.22, 0, 0)", "conduction_bottom_at": "Γ", "least_direct_gap_eV": 4.19, "least_direct_gap_at": "Γ", "band_gap_with_spin_orbit_eV": 4.16}, "ground_state": {"method": "r²SCAN+rVV10", "program": "dft", "energy_above_hull_meV_per_atom": 257, "band_gap_eV": 3.27, "magnetic_order": "none"}, "notes_on_the_results": {"notes": ["Spin–orbit coupling doesn't change the gap in r²SCAN on this structure, and so is taken not to change HSE06's.", "The remaining notes are on the crystal's structure and ground state.", "Its volume ends 9% smaller than in the measured structure from which it began. The calculation leaves out thermal and zero-point expansion."]}, "run_times": {"this_property": ["HSE06 single point with band energies (80 atoms, 10 k-points, bands at 7 k-points): 40 s on 32 vCPUs (Intel Xeon).", "r²SCAN single point, 2 runs (80 atoms): 13 s (20 k-points) and 25 s (56 k-points) on 16 vCPUs (Intel Xeon).", "r²SCAN single point with band energies, 2 runs (80 atoms, 20 k-points): 19 s (bands at 15 k-points) and 31 s (bands at 40 k-points) on 16 vCPUs (Intel Xeon).", "r²SCAN+SOC single point with band energies (80 atoms, 20 k-points, with a search for the band edges over many further k-points): 45 s on 16 vCPUs (Intel Xeon).", "Together these used 57 vCPU-minutes.", "Of these, the runs added for a study of the band edges with spin–orbit coupling (methods run: r²SCAN, r²SCAN+SOC) used 35 vCPU-minutes.", "A calculation may also rest on runs that weren't added for it."]}}